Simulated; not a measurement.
{"what": "The passage of one Bi atom through graphene with a four-atom hole (one C and its three neighbours).", "series": ["Metals through graphene with a four-atom hole (one C and its three neighbours) (the metal changes)", "Bi through openings in graphene (the opening changes)"], "method": "Plane-wave PAW DFT in our DFT code, with a smooth cutoff about 390 eV, Gaussian smearing of 0.05 eV, a dipole correction and a search for lower electronic states at each minimum and top. Structures, and every value that names no other method, are from r²SCAN+rVV10 on a shifted 2×2 k-mesh, at its own lattice constant. The values of HSE06+rVV10, rev-vdW-DF2, RPBE are single points at those structures, and not their own minima or saddles. HSE06's rVV10 has our DFT code's own fitted damping. RPBE has no dispersion. Each value under energies includes the change that r²SCAN+rVV10 gave on a shifted 4×4 k-mesh. The periodic cell is neutral, with one guest, and the sheet free-standing, with no substrate, metal film or field. Energies are static, with no zero-point or thermal terms, and with collinear spin and no spin–orbit coupling.", "search": "The learned potential PET-MAD-S 1.6 proposed the structures: it dropped the atom on up to ten spots of each face (or of one, where they're alike) and put it at 16 random places in the sheet, all within 3.0 Å of the defect's middle, and relaxed 5 ways through, of which 1 had its minima relaxed in DFT. The minima and tops given here were then relaxed in r²SCAN+rVV10, with every atom free and the cell fixed, the tops by a climbing elastic band. The atom was also dropped into the widest channel in r²SCAN+rVV10 itself. The path is the lowest over all those hops, which may be joined through copies by symmetry. Hops that looked far lower than the highest weren't climbed. No path was tried on which the atom stays behind in place of one of the sheet's, so a lower route may exist.", "lab_check": "The barriers are unchecked, as we found no measured one for a metal's passage through a known opening. Against related measurements, mostly on supported sheets or bulk crystals, r²SCAN+rVV10 missed two of our marks. Taking a top under the free atom's energy plus 0.3 eV as passable, it gave 4 of 5 reported outcomes (3 of them inferred with DFT's help), but not the only one that was blocked, Au at bilayer silica. For K on graphene it gave a binding 46% (0.46 eV) stronger, and a height just over 7% lower, than those on graphite, against marks of 25% and 7%. It met our marks on 6 bond lengths in graphene's holes (1.2% off on average; 4 are EXAFS fits of N-doped carbon powders) and on adatoms' sites and magnetism (5 of 6 right, but not Co's site).", "known_errors": "The search can miss a lower path or minimum. A second one, with other random starts and twice the effort, moved 5 of 58 random cases' barriers by over 0.1 eV: one down by 0.4 eV (53%), and four up by 8 to 14%. Another learned potential led DFT to a barrier over 0.1 eV lower in 2 of 27 (by 4 to 5%), and to such a deeper minimum in 1 of 28 (by 7% of its binding). Cells about twice as large moved 10 barriers by 0.05 eV on average (1.5% of their mean, but 45% of the smallest), and their binding energies by up to 7%, though the cases that depend most on the k-mesh weren't among them. In 4 cases VASP, on the same structures, differed by up to 0.02 eV in the barrier (at most 8%) and up to 0.13 eV in the binding energy (29% of that one).", "definitions": "A minimum counts if the guest has pulled none of the sheet's atoms from its place and lies within 3.8 Å of the defect's axis, or else only where no other was found. A landing is the lowest such one that an atom dropped from that side relaxed into, which can lie within the sheet, or at which the proposed paths stopped at over 0.5 Å from the middle on that side, if the way from there has the same top. A barrier is the path's top over that landing, so it leaves out the energy to get away again afterwards. The binding energy is the free atom's and the empty sheet's, less that of the deepest minimum that counts, which needn't lie on the path. A height is over the sheet's middle plane, as that lies about the atom. The solid metal is rhombohedral Bi.", "empty_sheet": {"cell": "C68", "unstrained_lattice_constant_A": 2.455, "faces_are_alike": true, "widest_straight_channel_radius_to_the_nuclei_A": 2.25, "buckling_A": 0.0, "cell_moment_muB": {"r²SCAN+rVV10": 1.0, "HSE06+rVV10": 1.0, "rev-vdW-DF2": 0.0, "RPBE": 0.0}, "about_the_moments": "On the finer k-mesh r²SCAN+rVV10 gives the cell 1.23 μB, so these moments, and the splitting of any levels, come partly from the coarser one.", "work_function_of_the_upper_face_eV": 4.83, "about": "This is the lowest form that was found from starts near the plain cut. One whose atoms have hopped to other sites could be lower.", "largest_move_as_the_opening_relaxed_A": 0.43}, "free_atom_moment_muB": {"r²SCAN+rVV10": 3.0, "HSE06+rVV10": 3.0, "rev-vdW-DF2": 3.0, "RPBE": 3.0}, "outcome": "In r²SCAN+rVV10 the cell's moment is 0 μB at the upper landing and 3 at the top, so the barrier assumes that the spin changes freely on the way.", "energies": {"barrier_from_above_eV": {"r²SCAN+rVV10": 2.13, "HSE06+rVV10": 2.21, "rev-vdW-DF2": 2.72, "RPBE": 2.94}, "binding_energy_eV": {"r²SCAN+rVV10": 1.66, "HSE06+rVV10": 1.91, "rev-vdW-DF2": 1.74, "RPBE": 0.7}, "top_over_the_free_atom_eV": {"r²SCAN+rVV10": 0.47, "HSE06+rVV10": 0.3, "rev-vdW-DF2": 0.97, "RPBE": 2.25}, "deepest_minimum_over_the_solid_metal_eV": {"r²SCAN+rVV10": 0.89}, "top_over_the_solid_metal_eV": {"r²SCAN+rVV10": 3.01}, "deepest_minimum_over_an_adatom_on_the_perfect_sheet_eV": {"r²SCAN+rVV10": -1.48, "HSE06+rVV10": -1.72, "rev-vdW-DF2": -1.56, "RPBE": -0.81}, "top_over_an_adatom_on_the_perfect_sheet_eV": {"r²SCAN+rVV10": 0.64, "HSE06+rVV10": 0.5, "rev-vdW-DF2": 1.16, "RPBE": 2.13}}, "agreement": {"barrier_from_above": "The 4 functionals span 0.81 eV (38% of r²SCAN+rVV10's value), and agree on the sign.", "binding_energy": "The 4 functionals span 1.21 eV (73% of r²SCAN+rVV10's value), and agree on the sign.", "top_over_the_free_atom": "The 4 functionals span 1.95 eV (415% of r²SCAN+rVV10's value), and agree on the sign."}, "rates": {"about": "log₁₀ of the passages a second of an atom at the upper landing, by Arrhenius's law with an assumed, and not calculated, attempt frequency of 10¹³ per second. It leaves out getting away on the far side, and the atom's leaving by easier ways.", "at_100_C": {"r²SCAN+rVV10": -15.8, "HSE06+rVV10": -16.8, "rev-vdW-DF2": -23.7, "RPBE": -26.7, "spread_in_decades": 10.9}, "at_400_C": {"r²SCAN+rVV10": -2.9, "HSE06+rVV10": -3.5, "rev-vdW-DF2": -7.4, "RPBE": -9.0, "spread_in_decades": 6.1}}, "landing_from_above": {"height_A": 1.52, "nearest_neighbours_A": {"C": [2.16, 2.17]}, "guest_hirshfeld_moment_muB": 0.12, "guest_bader_charge_e": 0.93, "sheet_bonds_opened": ["C–C from 1.74 to 2.70 Å"], "largest_move_of_a_sheet_atom_A": 0.7, "cell_moment_muB": {"r²SCAN+rVV10": 0.0, "HSE06+rVV10": 0.0, "rev-vdW-DF2": 0.0, "RPBE": 0.0}, "work_function_of_the_upper_face_eV": 4.53}, "top_of_the_path": {"height_A": 0.02, "nearest_neighbours_A": {"C": [2.12, 2.18]}, "guest_hirshfeld_moment_muB": 0.21, "guest_bader_charge_e": 1.02, "sheet_bonds_opened": ["C–C from 1.74 to 2.84 Å", "C–C from 1.73 to 2.87 Å"], "largest_move_of_a_sheet_atom_A": 1.08, "cell_moment_muB": {"r²SCAN+rVV10": 3.0, "HSE06+rVV10": 3.0, "rev-vdW-DF2": 2.94, "RPBE": 2.99}, "work_function_of_the_upper_face_eV": 4.43, "energy_of_bending_the_sheet_alone_eV": 4.19}, "path": {"about": "From above to below, in r²SCAN+rVV10, without the finer mesh. Energies count from the landing from above, and the images' include the smearing's entropy.", "steps": [{"minimum_eV": 0.0, "height_A": 1.52, "nearest_neighbours_A": {"C": [2.16, 2.17]}}, {"hop": "climbed", "top_eV": 2.1, "images_height_A": [1.52, 1.33, 1.0, 0.02, -1.06, -1.43, -1.52], "images_eV": [0.0, 0.4, 1.13, 2.1, 0.73, 0.3, 0.02], "images_cell_moment_muB": [0.0, 0.0, 3.0, 3.0, 1.0, 1.0, 0.0]}, {"minimum_eV": 0.0, "height_A": -1.52, "nearest_neighbours_A": {"C": [2.16, 2.17]}}], "crosses_this_far_from_the_axis_A": 0.6}, "structures": {"about": "Cartesian positions in Å, from r²SCAN+rVV10, of the guest and of 24 of the sheet's atoms about its way.", "cell": [[14.728, 0.0, 0.0], [-7.364, 12.755, 0.0], [0.0, 0.0, 14.0]], "empty": ["C -0.87 2.08 0.00", "C -2.41 4.20 0.00", "C -1.16 3.49 0.00", "C 1.37 -1.79 0.00", "C 2.44 -2.75 0.00", "C 2.23 -0.29 0.00", "C 3.61 -0.74 0.00", "C 0.87 2.08 0.00", "C 2.08 1.20 0.00", "C 0.00 4.28 0.00", "C 1.16 3.49 0.00", "C 3.71 -2.14 0.00", "C 4.84 -0.02 0.00", "C 3.50 2.02 0.00", "C 2.41 4.20 0.00", "C -3.61 -0.74 0.00", "C -3.71 -2.14 0.00", "C -2.44 -2.76 0.00", "C -2.24 -0.28 0.00", "C -3.50 2.02 0.00", "C -2.09 1.21 0.00", "C 0.00 -4.04 0.00", "C -1.37 -1.79 0.00", "C 0.00 -2.41 0.00"], "landing_from_above": ["Bi 0.02 0.86 1.70", "C -1.35 2.06 0.52", "C -2.46 4.21 0.10", "C -1.25 3.47 0.32", "C 1.39 -1.79 0.00", "C 2.47 -2.74 -0.01", "C 2.40 -0.23 0.02", "C 3.70 -0.75 -0.05", "C 1.35 2.06 0.50", "C 2.43 1.26 0.09", "C 0.00 4.17 0.33", "C 1.25 3.47 0.31", "C 3.75 -2.16 -0.04", "C 4.91 -0.02 -0.11", "C 3.67 2.04 -0.08", "C 2.46 4.21 0.09", "C -3.70 -0.75 -0.05", "C -3.74 -2.16 -0.05", "C -2.46 -2.74 -0.01", "C -2.41 -0.21 0.03", "C -3.67 2.05 -0.06", "C -2.44 1.27 0.12", "C 0.00 -4.01 -0.03", "C -1.38 -1.81 0.01", "C 0.00 -2.40 0.00"], "top_of_the_path": ["Bi 0.25 0.50 -0.18", "C -1.30 2.02 0.04", "C -2.44 4.19 0.08", "C -1.22 3.44 -0.05", "C 1.17 -2.13 0.01", "C 2.41 -2.78 -0.10", "C 2.70 0.13 -0.88", "C 3.74 -0.68 -0.51", "C 1.44 2.17 -0.71", "C 2.68 1.52 -0.84", "C 0.02 4.17 -0.21", "C 1.29 3.54 -0.44", "C 3.66 -2.10 -0.27", "C 4.97 0.03 -0.32", "C 3.85 2.21 -0.54", "C 2.51 4.28 -0.34", "C -3.74 -0.78 0.35", "C -3.79 -2.18 0.31", "C -2.53 -2.81 0.28", "C -2.50 -0.20 0.32", "C -3.69 2.04 0.29", "C -2.46 1.26 0.25", "C -0.06 -4.16 0.18", "C -1.42 -1.99 0.25", "C -0.11 -2.66 0.16"]}, "run_times": ["relaxation with r²SCAN+rVV10 in our DFT code (2 atoms): 4 s on 8 vCPUs (AMD EPYC).", "starting structures, relaxed by the learned potential PET-MAD-S 1.6 (68 atoms): 57 s on 4 vCPUs (AMD EPYC).", "r²SCAN+rVV10 relaxations in our DFT code, with searches for lower electronic states, 24 runs (68 to 69 atoms): 73 to 684 s each on 16 vCPUs (AMD EPYC, Intel Xeon).", "a search for resting places and paths, by the learned potential PET-MAD-S 1.6 (69 atoms): 896 s on 8 vCPUs (AMD EPYC).", "r²SCAN+rVV10 climbing elastic band in our DFT code, with a search for lower electronic states at its top, 3 runs (69 atoms): 1,116 to 1,431 s each on 16 vCPUs (AMD EPYC).", "single points in our DFT code, with searches for lower electronic states, by r²SCAN+rVV10, rev-vdW-DF2, RPBE, 4 runs (1 to 69 atoms): 38 to 976 s each on 16 vCPUs (AMD EPYC, Intel Xeon).", "HSE06+rVV10 single point in our DFT code, started from r²SCAN+rVV10's, with searches for lower electronic states, 4 runs (1 to 69 atoms): 12 to 44 s each on one H200.", "single points in our DFT code, with searches for lower electronic states, by r²SCAN+rVV10 (68 atoms): 106 s on 16 vCPUs (AMD EPYC).", "r²SCAN+rVV10 relaxation of the solid metal in our DFT code (2 atoms): 11 s on 8 vCPUs (AMD EPYC)."]}